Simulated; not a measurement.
{"formula": "Hg5Se4S", "space_group": "R3m", "property": "surface energy and work function", "of": {"face": "(1 0 -1 1)", "terminations": ["half a plane of Hg, with Se at 0.19 Å, Hg at 0.74 Å, Se at 0.92 Å, Hg at 1.49 Å and S at 1.67 Å beneath it as cut", "half a plane of Hg, with Se at 0.57 Å, Hg at 0.76 Å, Se at 1.31 Å, Hg at 1.49 Å and S at 2.05 Å beneath it as cut"]}, "method": {"name": "r²SCAN+rVV10 on a slab", "program": "dft", "known_error": "In our r²SCAN tests, work functions were 0.2 eV too low on average and up to 0.7 (37 faces of 16 crystals), and five elements' mean surface energies within 21% of measurement; compounds' are untested."}, "notes": ["The surface stress is rough: in our test on one face of a metal, it went from 0.8 to 1.9 N/m with the mesh and the thickness.", "The cut leaves half of one plane on each side, and a face that ends in a whole plane can have very different values.", "The cut breaks 7.9 Hg–Se (2.65 Å) and 1.3 Hg–S (2.59 Å) bonds per nm², for the two new faces together.", "The slab's two sides differ, so its energy and stress are their means, and any pair of numbers is in the order of the terminations.", "The slab is bare and stoichiometric. A learned potential (PET-OMat) chose its cut and starting positions, from which r²SCAN+rVV10 relaxed it, with its middle held. A reconstruction may have been missed, and no other thickness was tried.", "The values leave out spin–orbit coupling."], "caution": "Some of these results are doubtful; see the notes after them.", "values": {"mean_surface_energy_J_per_m2": 0.38, "work_function_eV": null, "mean_tensile_surface_stress_averaged_over_directions_N_per_m": 0.2, "outer_atoms_move_out_from_slab_middle_A": [{"Hg": -1.05}, {"Hg": -1.04}]}, "structure": {"cell": {"a": 4.307, "c": 52.844}, "sites": [["Hg", "3a", 0, 0, 0], ["Hg", "3a", 0, 0, 0.1977], ["Hg", "3a", 0, 0, 0.3956], ["Hg", "3a", 0, 0, 0.5987], ["Hg", "3a", 0, 0, 0.7966], ["Se", "3a", 0, 0, 0.1475], ["Se", "3a", 0, 0, 0.5485], ["Se", "3a", 0, 0, 0.7464], ["Se", "3a", 0, 0, 0.9495], ["S", "3a", 0, 0, 0.3473]], "relaxed_in": "r²SCAN+rVV10", "starting_structure": "a calculated one from the Alexandria database", "slab": {"atoms": 60, "thickness_A": 11.2, "surface_cell": {"a": 8.61, "b": 17.79, "gamma": 97.0}}}, "ground_state": {"method": "r²SCAN+rVV10", "program": "dft", "energy_above_hull_meV_per_atom": 32, "magnetic_order": "none"}, "notes_on_the_results": {"notes": ["The crystal has next to no gap, but the slab has one of 0.24 eV, and its Fermi level is taken at the middle of that. So its levels are unreliable, and aren't given as values.", "Relaxing moves Hg atoms by up to 2.1 Å, so the values are of a face that has rearranged, and may no longer end as it was cut.", "The atoms of so soft a crystal can stay where the learned potential left them, with forces under the limit, so the outer atoms' moves are unsure.", "Another cut of this face gives 0.36 J/m², as the mean of its two sides.", "Another cut of this face gives 0.38 J/m², as the mean of its two sides.", "The remaining notes are on the crystal's structure and ground state.", "The ground state's bands, in r²SCAN+rVV10, touch or overlap only slightly, and that functional can close a real gap."]}, "run_times": {"this_property": ["The learned potential PET-OMat, first guess at the structure, which DFT may not use (10 atoms): 7 s on 4 vCPUs (AMD EPYC).", "The learned potential PET-OMat, screening and relaxations of candidate slabs, 3 runs (at most 112 atoms): from 1.9 min (1 face) to 6.3 min (14 faces) on 16 vCPUs (AMD EPYC), summing to 11 min.", "r²SCAN+rVV10 relaxation in a fixed cell, 6 runs (cell with vacuum): from 2.8 min (30 atoms, 27 k-points, 7 steps) to 15 min (60 atoms, 15 k-points, 14 steps) on 16 vCPUs (AMD EPYC), summing to 47 min.", "r²SCAN+rVV10 single point, 11 runs: from 85 s (10 atoms, 936 k-points) to 4.5 min (60 atoms, 28 k-points, cell with vacuum) on 16 vCPUs (AMD EPYC), summing to 30 min.", "r²SCAN+rVV10 single point with band energies, 6 runs (cell with vacuum): from 2.6 min (30 atoms, 52 k-points, bands at 26 k-points) to 7.2 min (60 atoms, 28 k-points, bands at 17 k-points) on 16 vCPUs (AMD EPYC), summing to 30 min.", "Together these used 32 vCPU-hours.", "These runs were for 6 cuts of its faces together."]}}